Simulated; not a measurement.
{"formula": "LiBa4W2N7", "space_group": "P2/c", "property": "elastic stiffness", "method": {"name": "r²SCAN, from the stresses under strains of about 1% with the atoms relaxed, at 0 K", "program": "dft", "known_error": "In our tests of r²SCAN on semiconductors and insulators without moments, the bulk modulus was typically 6% from the measured one (167 crystals), and the shear modulus 4%, mostly too high (57)."}, "notes": ["The constants are the independent ones, in Voigt's notation, with x along a and y in the plane of a and b.", "The first three moduli are a polycrystal's, as Hill's means of Reuss's and Voigt's bounds, and they give the sound speeds and the Debye temperature. The hydrostatic bulk modulus is a single crystal's, in the limit of zero pressure. The minimum conductivity is Cahill's estimate of what vibrations alone would carry in the same solid fully disordered, at high temperature, and isn't the crystal's.", "An elastically stable crystal can still have unstable vibrations.", "The values leave out spin–orbit coupling.", "The remaining notes are on the crystal's structure and ground state.", "The gap in r²SCAN is typically 20 to 30% too narrow, by our tests."], "values": {"bulk_modulus_GPa": 66.1, "shear_modulus_GPa": 32.8, "young_modulus_GPa": 84.4, "poisson_ratio": 0.29, "elastically_stable": true, "elastic_constants_GPa": {"C11": 122, "C12": 65.7, "C13": 51.6, "C22": 99.4, "C23": 36.4, "C33": 90.0, "C44": 28.2, "C55": 48.5, "C66": 42.8, "C15": 6.5, "C25": 8.0, "C35": 6.8, "C46": 1.5}, "density_g_per_cm3": 6.53, "hydrostatic_bulk_modulus_GPa": 63.5, "bulk_modulus_bounds_GPa": [63.5, 68.8], "shear_modulus_bounds_GPa": [31.2, 34.4], "universal_anisotropy_index": 0.61, "bulk_over_shear_modulus": 2.02, "young_moduli_along_x_y_z_GPa": [68.8, 62.6, 66.8], "linear_compressibilities_along_x_y_z_per_TPa": [1.61, 6.33, 7.81], "longitudinal_sound_speed_km_per_s": 4.1, "transverse_sound_speed_km_per_s": 2.24, "mean_sound_speed_km_per_s": 2.5, "debye_temperature_K": 281, "minimum_lattice_thermal_conductivity_W_per_m_K": 0.68}, "structure": {"cell": {"a": 10.42, "b": 6.48, "c": 17.314, "beta": 117.3}, "sites": [["Li", "4g", 0.1339, 0.0396, 0.2611], ["Ba", "2e", 0, 0.5124, 0.25], ["Ba", "2f", 0.5, 0.8068, 0.25], ["Ba", "4g", 0.1958, 0.3541, 0.1206], ["Ba", "4g", 0.243, 0.2222, 0.4839], ["Ba", "4g", 0.3469, 0.2705, 0.9253], ["W", "4g", 0.0188, 0.1685, 0.5977], ["W", "4g", 0.4523, 0.2727, 0.3455], ["N", "2a", 0, 0, 0], ["N", "2f", 0.5, 0.2601, 0.25], ["N", "4g", 0.0675, 0.0257, 0.8472], ["N", "4g", 0.0755, 0.4205, 0.9347], ["N", "4g", 0.2084, 0.2215, 0.6745], ["N", "4g", 0.2556, 0.3144, 0.3066], ["N", "4g", 0.4447, 0.4881, 0.0832], ["N", "4g", 0.4811, 0.033, 0.091]], "relaxed_in": "r²SCAN", "starting_structure": "a measured one from the Crystallography Open Database"}, "ground_state": {"method": "r²SCAN", "program": "dft", "energy_above_hull_meV_per_atom": 0, "magnetic_order": "none"}, "run_times": {"this_property": ["r²SCAN relaxation in a fixed cell for the elastic constants, 9 runs (56 atoms, 24 k-points): from 18 s (3 steps) to 3.2 min (8 steps) on 16 vCPUs, summing to 16 min."]}}